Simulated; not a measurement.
{"material": "amorphous SiO₂/largely crystalline HfO₂ with an oxide layer of 50% Nb and 50% Y", "family": "dipole layers between amorphous silica and largely crystalline hafnia", "design": {"dopant": "Nb", "codopant": "Y", "share": 50}, "added_cations_1e14_per_cm2": {"Nb": 3.63, "Y": 3.63}, "method": "Learned potentials made this structure. NEP89 quenched the two films, and PET-MAD relaxed them, and then, with every mass set to 25 u, melted the middle of the stack at 5000 K, held it at 3200 K for 4.5 ps, cooled it to 1400 K in 9 ps and then to 100 K, and relaxed it. r²SCAN at 500 eV (PAW, Γ point, dipole correction) then relaxed it for up to 12 steps, towards 0.12 eV/Å. Atoms tagged 0 stayed where the potentials put them, and those tagged 2 moved as one body. The undoped stacks' and crystalline oxides' values were calculated beforehand in the DFT code, with the same PAW files. A threshold shift is the vacuum step of a blank, which is the same stack with a layer of HfO₂, less this stack's.", "check_against_measurements": "This method missed its check: for six elements, differences between mean shifts were 0.32 V off, where 0.25 was allowed and predicting no change gives 0.44. That supports a large change's direction, and not its size. The other quantities are unchecked. No measured shift was compared for Nb. Measured with Y alone, in other stacks: −0.14 V for 0.1 nm of its oxide, and −0.22 V for 0.7 nm (Zheng et al., IEEE Transactions on Electron Devices, 2022).", "limits": "There is no silicon channel, gate metal or fixed charge, and the layer was put at the interface by hand. The potentials have no explicit long-range electrostatics. PET-MAD's energies favour large dipoles more than r²SCAN's do, so it probably exaggerates differences between layers. The slab's free faces can set its gap. The melt's height is fixed by an assumed volume for each oxide, which the added thickness mostly repeats.", "note": "This is one small glass. Its step scatters from glass to glass by 0.6 to 1.2 V, depending on the layer, so only the mean of many is a prediction. A state's shares are as the DFT code divides it among the atoms, and another division would give other shares.", "zero_of_the_shifts": "The blank only adds HfO₂ to HfO₂, which should shift nothing, yet its vacuum step lies 0.26 ± 0.05 V from that of the stack with no layer, for an unknown cause. So the zero of these shifts is unsure by about that much, and those from the blank were mostly more negative than the measured ones. This layer's mean shift is negative from the blank and positive from the stack with no layer, so the calculation doesn't show which way it moves a threshold.", "threshold_shift_of_all_cells_V": {"mean": -0.158, "standard_error": 0.061, "cells": 126, "mean_from_the_stack_with_no_layer": 0.104}, "r2SCAN": {"vacuum_step_hafnia_less_silica_eV": -1.675, "slab_gap_eV": 3.099, "highest_filled_state_shares": {"Si": 0.02, "O": 0.95, "Hf": 0.01, "Nb": 0.01, "Y": 0.01}, "lowest_empty_state_shares": {"Si": 0.0, "O": 0.32, "Hf": 0.07, "Nb": 0.6, "Y": 0.0}, "threshold_shift_V": -0.726, "largest_force_left_eV_per_angstrom": 0.106, "dopants": {"Nb": {"effective_coordination_number": 4.7, "oxygen_bond_angstrom": 1.922, "share_of_its_oxygens_on_Si": 0.15, "share_of_its_oxygens_on_Hf": 0.55}, "Y": {"effective_coordination_number": 5.69, "oxygen_bond_angstrom": 2.288, "share_of_its_oxygens_on_Si": 0.32, "share_of_its_oxygens_on_Hf": 0.55}}, "Si_O_Si_bridges": 43, "oxygens_on_one_Si": 10, "O_O_bonds": 0}, "structure_from_the_learned_potentials": {"cell_angstrom": [10.5, 10.5, 29.0], "elements": "Si O O O O O Si Si Si O O Si O O O O Si O Si O O Si Si O O O Si O O Si O O Si Si O Si O Si O O Si Si Si O O O O O Si O O O O O O O O O Si O O O Si O Si O Si O O O Si O Hf Hf Hf O O O O O O O O O O O O Hf Hf Hf O O Hf Hf Hf O Hf Hf O Hf Hf O O O O O Hf O O O Hf Hf O Hf O O O Hf O Hf O O O O O O O O Hf O O O O O O Hf Hf Hf O Hf O O O O O Nb O O O O O Y O Nb Nb Y Y O O Nb O O Y O O O O O", "tags": "111000101110100101011000000101000111100011001001010100101011011010010101222211222112211111121122212121211122111121112212211112222212212122211122111111111111111111111111", "positions_angstrom": [[9.43, 5.59, 11.288], [8.909, 5.272, 9.779], [4.047, 10.154, 9.462], [1.648, 9.165, 5.506], [3.771, 7.743, 5.128], [7.476, 1.032, 5.769], [2.506, 2.28, 11.791], [8.667, 5.42, 8.182], [7.851, 7.477, 13.185], [10.156, 8.372, 15.394], [5.351, 3.802, 11.188], [5.131, 8.196, 5.915], [5.106, 7.989, 17.937], [7.151, 5.95, 8.062], [3.136, 3.356, 7.071], [10.458, 9.626, 12.459], [9.757, 3.975, 6.16], [9.17, 4.271, 12.241], [4.71, 3.02, 7.043], [3.435, 2.191, 10.458], [1.853, 4.45, 9.153], [0.182, 9.459, 6.122], [2.316, 7.725, 5.824], [6.136, 0.165, 7.791], [9.752, 8.157, 5.784], [8.655, 4.036, 7.348], [6.038, 0.501, 6.231], [1.819, 9.185, 10.628], [9.465, 2.635, 5.354], [1.679, 4.707, 10.739], [4.958, 1.707, 6.105], [1.26, 6.576, 5.405], [10.224, 6.617, 5.969], [3.397, 9.031, 10.446], [3.491, 3.021, 12.86], [4.991, 2.575, 10.172], [8.929, 1.248, 13.414], [5.891, 5.716, 7.073], [1.317, 1.88, 8.373], [0.708, 3.971, 6.877], [5.665, 10.477, 9.356], [4.236, 4.391, 12.269], [0.189, 0.71, 8.531], [9.818, 6.382, 7.541], [6.414, 7.765, 12.437], [0.458, 9.828, 7.698], [9.933, 0.17, 5.406], [5.956, 1.286, 10.302], [9.016, 1.282, 6.122], [1.246, 3.245, 11.386], [6.062, 6.858, 5.899], [0.016, 0.466, 10.121], [9.345, 1.273, 7.743], [4.539, 5.926, 7.965], [3.636, 7.572, 9.802], [2.402, 7.455, 7.434], [1.007, 2.738, 13.979], [9.585, 5.311, 5.231], [0.855, 10.27, 11.333], [3.088, 5.148, 11.387], [4.741, 8.423, 7.486], [4.144, 9.058, 11.907], [4.847, 9.053, 16.693], [5.104, 2.772, 8.587], [5.846, 9.172, 11.915], [5.697, 9.625, 5.408], [1.774, 3.389, 7.942], [0.547, 5.771, 11.118], [5.662, 4.224, 6.473], [4.75, 5.341, 13.444], [3.788, 7.325, 8.241], [6.309, 9.324, 10.329], [4.398, 4.422, 23.432], [7.898, 9.675, 23.45], [6.148, 1.758, 22.336], [7.898, 0.643, 22.058], [0.713, 10.216, 18.1], [2.566, 4.404, 20.025], [6.15, 8.38, 23.82], [4.399, 3.169, 21.848], [7.902, 8.424, 21.865], [6.236, 9.761, 20.101], [4.116, 10.39, 18.985], [6.146, 5.57, 23.865], [6.145, 0.324, 23.872], [4.908, 2.386, 17.919], [6.119, 2.037, 20.214], [1.151, 7.186, 15.869], [4.518, 8.644, 19.831], [9.558, 0.767, 17.752], [0.543, 7.133, 17.95], [4.398, 0.642, 22.05], [4.194, 6.274, 15.153], [0.818, 3.236, 19.682], [4.398, 9.676, 23.447], [0.898, 0.643, 22.051], [0.898, 4.424, 23.438], [7.98, 3.315, 19.673], [4.4, 8.422, 21.864], [6.263, 0.711, 18.656], [7.897, 4.422, 23.436], [7.995, 7.246, 18.198], [2.648, 0.326, 23.868], [8.224, 10.11, 18.717], [7.792, 2.022, 18.124], [2.603, 7.503, 14.459], [2.65, 7.012, 22.345], [9.645, 3.13, 23.811], [9.63, 2.011, 20.183], [0.342, 2.336, 17.844], [4.44, 3.498, 19.688], [2.446, 5.998, 18.702], [9.651, 8.383, 23.821], [6.223, 6.013, 18.332], [8.112, 4.843, 17.877], [9.596, 4.608, 19.957], [7.899, 5.898, 22.052], [9.647, 1.761, 22.34], [0.416, 5.511, 15.466], [9.65, 7.013, 22.346], [2.65, 5.571, 23.865], [4.972, 8.27, 15.272], [6.31, 2.839, 15.385], [2.65, 1.971, 16.641], [2.487, 1.895, 19.801], [2.649, 3.131, 23.803], [0.894, 3.17, 21.854], [9.649, 0.326, 23.872], [2.648, 1.759, 22.334], [7.898, 3.17, 21.85], [7.745, 6.319, 14.275], [9.648, 5.571, 23.866], [0.9, 5.895, 22.052], [9.498, 7.22, 20.187], [0.898, 8.421, 21.864], [7.85, 8.508, 19.793], [0.898, 9.677, 23.446], [6.149, 7.013, 22.344], [6.147, 3.128, 23.805], [2.434, 0.623, 18.063], [6.143, 7.227, 20.148], [4.327, 5.217, 18.56], [4.4, 5.895, 22.047], [2.648, 8.383, 23.818], [1.942, 0.794, 12.097], [9.616, 6.082, 18.652], [6.008, 10.392, 12.927], [8.834, 6.919, 11.969], [1.232, 10.37, 14.681], [3.505, 4.176, 15.564], [9.016, 0.388, 15.861], [3.247, 9.717, 14.238], [9.288, 3.372, 15.167], [4.46, 2.603, 15.956], [9.79, 2.898, 13.459], [6.894, 0.652, 14.667], [1.107, 3.557, 16.052], [2.878, 7.401, 20.052], [8.244, 8.955, 13.786], [9.969, 9.895, 14.369], [6.302, 4.5, 19.752], [4.468, 1.066, 14.882], [7.605, 4.72, 15.591], [5.994, 10.243, 16.79], [2.903, 6.498, 16.803], [0.822, 4.761, 18.216], [5.795, 5.731, 16.382], [3.324, 9.666, 16.638]]}, "structure_after_r2SCAN": {"cell_angstrom": [10.5, 10.5, 29.0], "elements": "Si O O O O O Si Si Si O O Si O O O O Si O Si O O Si Si O O O Si O O Si O O Si Si O Si O Si O O Si Si Si O O O O O Si O O O O O O O O O Si O O O Si O Si O Si O O O Si O Hf Hf Hf O O O O O O O O O O O O Hf Hf Hf O O Hf Hf Hf O Hf Hf O Hf Hf O O O O O Hf O O O Hf Hf O Hf O O O Hf O Hf O O O O O O O O Hf O O O O O O Hf Hf Hf O Hf O O O O O Nb O O O O O Y O Nb Nb Y Y O O Nb O O Y O O O O O", "tags": "111000101110100101011000000101000111100011001001010100101011011010010101222211222112211111121122212121211122111121112212211112222212212122211122111111111111111111111111", "positions_angstrom": [[9.482, 5.554, 11.284], [8.94, 5.259, 9.775], [4.026, 10.108, 9.442], [1.648, 9.165, 5.506], [3.771, 7.743, 5.128], [7.476, 1.032, 5.769], [2.536, 2.217, 11.825], [8.667, 5.42, 8.182], [7.913, 7.446, 13.141], [10.244, 8.004, 15.082], [5.428, 3.712, 11.14], [5.131, 8.196, 5.915], [5.34, 7.812, 17.761], [7.151, 5.95, 8.062], [3.136, 3.356, 7.071], [10.47, 9.585, 12.41], [9.757, 3.975, 6.16], [9.223, 4.234, 12.238], [4.71, 3.02, 7.043], [3.435, 2.169, 10.458], [1.865, 4.418, 9.175], [0.182, 9.459, 6.122], [2.316, 7.725, 5.824], [6.136, 0.165, 7.791], [9.752, 8.157, 5.784], [8.655, 4.036, 7.348], [6.038, 0.501, 6.231], [1.824, 9.1, 10.609], [9.465, 2.635, 5.354], [1.723, 4.661, 10.761], [4.958, 1.707, 6.105], [1.26, 6.576, 5.405], [10.224, 6.617, 5.969], [3.402, 8.978, 10.43], [3.582, 2.947, 12.845], [4.999, 2.501, 10.148], [9.038, 1.231, 13.353], [5.891, 5.716, 7.073], [1.317, 1.88, 8.373], [0.708, 3.971, 6.877], [5.648, 10.411, 9.315], [4.329, 4.295, 12.211], [0.189, 0.71, 8.531], [9.818, 6.382, 7.541], [6.492, 7.684, 12.345], [0.458, 9.828, 7.698], [9.933, 0.17, 5.406], [5.94, 1.2, 10.271], [9.016, 1.282, 6.122], [1.27, 3.206, 11.44], [6.062, 6.858, 5.899], [0.041, 0.449, 10.119], [9.345, 1.273, 7.743], [4.539, 5.926, 7.965], [3.647, 7.518, 9.806], [2.402, 7.455, 7.434], [1.189, 2.4, 13.868], [9.585, 5.311, 5.231], [0.889, 10.216, 11.297], [3.147, 5.071, 11.395], [4.741, 8.423, 7.486], [4.213, 8.987, 11.854], [5.1, 8.896, 16.535], [5.104, 2.772, 8.587], [5.921, 9.072, 11.791], [5.697, 9.625, 5.408], [1.774, 3.389, 7.942], [0.602, 5.732, 11.13], [5.662, 4.224, 6.473], [4.962, 5.216, 13.337], [3.788, 7.325, 8.241], [6.316, 9.209, 10.198], [4.638, 4.215, 23.221], [8.138, 9.467, 23.239], [6.388, 1.55, 22.124], [8.138, 0.435, 21.847], [0.973, 9.994, 18.007], [2.769, 4.259, 19.842], [6.39, 8.173, 23.608], [4.639, 2.962, 21.636], [8.142, 8.217, 21.654], [6.46, 9.554, 19.901], [4.329, 10.22, 18.831], [6.386, 5.362, 23.654], [6.385, 0.116, 23.66], [5.149, 2.208, 17.743], [6.367, 1.852, 20.024], [1.407, 7.012, 15.56], [4.73, 8.469, 19.633], [9.85, 0.611, 17.718], [0.679, 6.916, 17.621], [4.638, 0.434, 21.839], [4.44, 6.16, 15.021], [1.073, 3.074, 19.482], [4.638, 9.469, 23.236], [1.138, 0.436, 21.84], [1.138, 4.216, 23.226], [8.19, 3.144, 19.472], [4.64, 8.214, 21.653], [6.519, 0.522, 18.487], [8.137, 4.215, 23.225], [8.198, 7.063, 18.001], [2.888, 0.119, 23.657], [8.482, 9.929, 18.589], [8.035, 1.847, 17.944], [2.902, 7.394, 14.257], [2.89, 6.805, 22.133], [9.885, 2.923, 23.6], [9.882, 1.793, 19.926], [0.762, 2.084, 17.687], [4.634, 3.303, 19.498], [2.664, 5.826, 18.487], [9.891, 8.175, 23.61], [6.436, 5.822, 18.163], [8.321, 4.66, 17.68], [9.837, 4.404, 19.742], [8.139, 5.69, 21.841], [9.887, 1.553, 22.128], [0.98, 5.292, 15.001], [9.89, 6.806, 22.134], [2.89, 5.364, 23.654], [5.242, 8.138, 15.11], [6.56, 2.676, 15.214], [2.932, 1.743, 16.393], [2.794, 1.756, 19.626], [2.889, 2.923, 23.592], [1.134, 2.963, 21.642], [9.889, 0.118, 23.661], [2.888, 1.552, 22.123], [8.138, 2.963, 21.639], [7.813, 6.281, 14.217], [9.888, 5.363, 23.654], [1.14, 5.688, 21.84], [9.746, 7.027, 19.968], [1.139, 8.214, 21.652], [8.072, 8.304, 19.596], [1.138, 9.47, 23.235], [6.389, 6.806, 22.133], [6.387, 2.921, 23.593], [2.66, 0.459, 17.874], [6.366, 7.032, 19.959], [4.527, 5.019, 18.37], [4.64, 5.688, 21.836], [2.888, 8.176, 23.606], [2.017, 0.697, 12.035], [9.818, 5.894, 18.432], [6.143, 10.316, 12.739], [8.927, 6.908, 11.951], [1.438, 10.006, 14.65], [3.77, 4.02, 15.46], [9.316, 0.213, 15.811], [3.49, 9.59, 14.11], [9.596, 3.35, 15.067], [4.724, 2.437, 15.794], [9.989, 2.807, 13.347], [7.104, 0.446, 14.489], [1.433, 3.364, 15.846], [3.096, 7.212, 19.842], [8.267, 8.929, 13.773], [10.143, 9.68, 14.349], [6.516, 4.306, 19.559], [4.745, 0.897, 14.719], [7.772, 4.558, 15.373], [6.244, 10.076, 16.646], [3.125, 6.391, 16.619], [1.05, 4.572, 17.988], [6.01, 5.56, 16.236], [3.58, 9.507, 16.491]]}, "run_times": ["melt and quench of 2 cells with the learned potential PET-MAD, 64 runs (168 atoms): 2,430 to 6,181 s each on 4 vCPUs (AMD EPYC, Intel Xeon).", "r²SCAN relaxation, 128 runs (168 atoms): 105 to 1,023 s each on 16 vCPUs (AMD EPYC, Intel Xeon).", "HSE06 single point, 4 runs (168 atoms): 433 to 1,474 s each on 16 vCPUs (AMD EPYC, Intel Xeon)."]}